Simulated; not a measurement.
{"formula": "CaAl2Se2S2", "space_group": "Cccm", "property": "dielectric response", "method": {"name": "r²SCAN perturbation theory, at 0 K", "program": "dft", "known_error": "In our tests against measurements, in r²SCAN, electronic permittivities of main-group and closed-shell compounds were typically 4% too high (65 crystals), and static ones under 20 were 4% off (85, mostly measured at room temperature)."}, "notes": ["The indices and the reflectance, at normal incidence, hold well below the gap and above the vibrations, and the polarisability is by Clausius and Mossotti's relation. A single permittivity is a mean over directions, and the single index and the reflectance follow from the mean electronic permittivity. The principal indices are listed lowest first, and the birefringence is their spread.", "Tensors have x along a and y in the plane of a and b, and a Born tensor is that of the atom at its site's listed position, with a row for each direction of the field.", "The listed frequencies are harmonic, at Γ and transverse, with each degenerate set given once. Stability away from Γ wasn't calculated.", "The remaining notes are on the crystal's structure and ground state.", "The gap in r²SCAN is typically 20 to 30% too narrow, by our tests."], "caution": "Some of these results are doubtful; see the notes after them.", "values": {"static_permittivity": 10.3, "electronic_permittivity": 4.89, "ionic_permittivity": 5.46, "refractive_index": 2.21, "principal_refractive_indices": [2.124, 2.21, 2.298], "birefringence": 0.175, "reflectance_below_the_gap": 0.142, "electronic_polarisability_Å3_per_formula_unit": 22.4, "static_permittivity_tensor": [[10.4, 0, 0], [0, 8.99, 0], [0, 0, 11.7]], "electronic_permittivity_tensor": [[5.28, 0, 0], [0, 4.51, 0], [0, 0, 4.88]], "born_charges_e": [{"site": "Ca", "mean": 2.61, "tensor": [[2.0, 0, 0], [0, 2.99, 0], [0, 0, 2.83]]}, {"site": "Al", "mean": 2.48, "tensor": [[3.27, 0.22, 0], [0.01, 1.95, 0], [0, 0, 2.22]]}, {"site": "Se", "mean": -1.79, "tensor": [[-1.97, -0.32, 0], [-0.33, -1.41, 0], [0, 0, -1.97]]}, {"site": "S", "mean": -2.0, "tensor": [[-2.3, -0.16, 0], [-0.2, -2.03, 0], [0, 0, -1.66]]}], "infrared_active_frequencies_cm-1": [59, 81, 101, 114, 145, 162, 162, 188, 234, 241, 365, 378, 378, 450, 451], "permittivity_that_each_adds": [0.0, 0.06, 0.79, 1.54, 0.52, 0.62, 0.09, 0.35, 0.03, 0.03, 0.37, 0.69, 0.04, 0.22, 0.1], "other_optical_frequencies_cm-1": [65, 74, 88, 97, 126, 131, 143, 145, 154, 160, 175, 179, 179, 194, 199, 300, 303, 322, 330, 369, 370, 409, 481, 487], "highest_polar_longitudinal_frequency_cm-1": 487}, "structure": {"cell": {"a": 6.097, "b": 10.327, "c": 10.559}, "sites": [["Ca", "4a", 0, 0, 0.25], ["Al", "8l", 0.0075, 0.2639, 0], ["Se", "8k", 0.25, 0.25, 0.3289], ["S", "8l", 0.227, 0.0849, 0]], "relaxed_in": "r²SCAN", "starting_structure": "a calculated one, made by putting other elements into a structure from the Materials Project or the Crystallography Open Database and relaxing it with the learned potential PET-OMat"}, "ground_state": {"method": "r²SCAN", "program": "dft", "energy_above_hull_meV_per_atom": 15, "magnetic_order": "none"}, "notes_on_the_results": {"notes": ["The k-mesh may be coarse for the vibrations. It wasn't refined further, since a small error in their forces would change the static permittivity by under 4%.", "Of the 5.46 that the ions add to the mean permittivity, 1.54 comes from the vibration at 114 cm⁻¹ (kinetic energy 85% Ca and 13% Se), 0.79 from that at 101 cm⁻¹ (75% Ca and 10% Al) and 0.69 from that at 378 cm⁻¹ (64% Al and 34% S). The polar vibrations' mean frequency, weighted by what each adds and taken over inverse squares, is 142 cm⁻¹.", "The lowest optical vibration's kinetic energy is 61% Se, 21% S and 15% Al, and the highest one's 73% Al and 24% S.", "The structure's symmetry forbids piezoelectricity."]}, "run_times": {"this_property": ["r²SCAN DFPT Γ-point phonons, permittivity and Born charges with their ground state (14 atoms, 32 k-points, further k-points of its own for the field's response): 36 s on 16 vCPUs (Intel Xeon)."]}}